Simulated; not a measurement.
{"formula": "K2Te", "space_group": "Fm-3m", "property": "relaxed structure and ground state", "method": {"name": "PBEsol", "program": "VASP 6.6.1", "in_general": "The crystal is relaxed with density functional theory in VASP, a plane-wave PAW code, using PBEsol, a GGA functional, with spin. DFT starts from a learned potential's guess (PET-MAD or PET-OMat) where that lies near the starting structure, and from the starting structure too where the guess goes far. A few collinear magnetic orders are tried wherever a moment survives, and the relaxation keeps the starting symmetry unless such an order lowers it. All this is at 0 K, for perfectly ordered crystals, without zero-point energy, spin–orbit coupling, a Hubbard U or long-range dispersion forces. VASP gives the energies, forces and stresses, and our own optimiser moves the atoms and the cell, with the stress corrected for the finite cutoff.", "caveats": ["Spin–orbit coupling, which is left out, may narrow this gap. In our tests on 257 tellurides, pooled over methods from PBE and r²SCAN to hybrids and G₀W₀, it took 0.2 eV off the gap in the median, and up to 0.6."]}, "values": {"volume_Å3_per_atom": 44.13, "density_g_per_cm3": 2.58, "formation_energy_eV_per_atom": -1.003, "band_gap_eV": 2.17, "least_direct_gap_eV": 2.23, "magnetic_order": "none"}, "structure": {"cell": {"a": 8.091}, "sites": [["K", "8c", 0.25, 0.25, 0.25], ["Te", "4a", 0, 0, 0]], "relaxed_in": "PBEsol", "starting_structure": "a measured one from the Crystallography Open Database", "before_relaxation": {"space_group": "Fm-3m", "cell": {"a": 8.152}, "sites": [["K", "8c", 0.25, 0.25, 0.25], ["Te", "4a", 0, 0, 0]]}}, "measured": ["Measured at an unlisted temperature: a = 8.152 Å (Zintl et al., Zeitschrift für Elektrochemie und angewandte physikalische Chemie 40, 588, 1934; COD 1011377). Cells that old were often given in kX units, and so may be 0.2% too short. The relaxed volume is 2.2% smaller."], "notes_on_the_results": {"notes": ["Relaxed K₂Te: space group Fm-3m, 3 atoms in the primitive cell, 44.13 Å³ per atom, 2.58 g/cm³", "Neighbours: K has 4 Te at 3.50 Å [KTe₄ tetrahedron]. Te has 8 K at 3.50 Å [TeK₈ cube].", "Formation energy: −1.003 eV per atom, from bcc K (space group Im-3m) and trigonal Te (space group P3_121).", "Magnetism: no moments survive from a start with parallel spins.", "Band gap (PBEsol): 2.17 eV, indirect, from L to Γ. The least direct gap is 2.23 eV, at Γ. Spin–orbit coupling, which is left out, may narrow this gap. In our tests on 257 tellurides, pooled over methods from PBE and r²SCAN to hybrids and G₀W₀, it took 0.2 eV off the gap in the median, and up to 0.6."]}, "run_times": {"this_calculation": ["VASP, PBEsol single point (3 atoms, 4×4×4 k-mesh, spin-polarised, light settings): 13 s on 16 vCPUs (AMD EPYC).", "The learned potential PET-OMat, finite-difference Hessian to precondition DFT's relaxation, 2 runs (3 atoms): 9 to 14 s each on 4 vCPUs (AMD EPYC).", "VASP, PBEsol relaxation, 2 runs (3 atoms, 3 steps): 26 s (6×6×6 k-mesh) and 41 s (4×4×4 k-mesh) on 16 vCPUs (AMD EPYC).", "VASP, PBEsol single point with band energies (3 atoms, 4×4×4 k-mesh, bands at 44 k-points): 30 s on 16 vCPUs (AMD EPYC).", "Together these used 31 vCPU-minutes."]}}